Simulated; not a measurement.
{"formula": "Y2Cu3Si", "space_group": "Pmm2", "property": "Bader charges", "method": {"name": "r²SCAN, with Bader's analysis of the density", "program": "our DFT code", "known_error": "In our tests on over 100 crystals, our DFT code's and VASP's mean charges of an element differed by 0.01 e in the median, and by about 0.3 e at most, in perchlorates, where our DFT code's match a calculation with all the electrons."}, "notes": ["A Bader charge is not an oxidation state: in a salt it's usually smaller, and in an alloy it also counts how the atoms share the space.", "Our own script averages the atoms' charges, and gives any maximum of the density on a bond between two like atoms of a non-metal or metalloid to those atoms.", "Electrons between the atoms, as in an electride, count as an atom's unless the density has a maximum there."], "structure": {"cell": {"a": 3.674, "b": 4.103, "c": 7.313}, "sites": [["Y", "1a", 0, 0, 0], ["Y", "1b", 0, 0.5, 0.4968], ["Cu", "1c", 0.5, 0, 0.3355], ["Cu", "1c", 0.5, 0, 0.6717], ["Cu", "1d", 0.5, 0.5, 0.1556], ["Si", "1d", 0.5, 0.5, 0.8283]], "relaxed_in": "r²SCAN", "starting_structure": "a calculated one from the Materials Project"}, "values": {"mean_charges_e": {"Y": 1.72, "Cu": -0.83, "Si": -0.95}, "mean_basin_volumes_Å3": {"Y": 15.4, "Cu": 19.2, "Si": 21.8}}, "ground_state": {"method": "r²SCAN", "program": "our DFT code", "energy_above_hull_meV_per_atom": 47, "magnetic_order": "none"}, "run_times": {"this_property": ["Our DFT code, r²SCAN single point with Bader charges (6 atoms, 800 k-points): 33 s on 4 vCPUs (AMD EPYC)."]}}